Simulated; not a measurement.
{"formula": "CaMgO2", "space_group": "Pnma", "property": "Seebeck coefficient against doping and temperature", "of": {"carriers": "electrons"}, "method": {"name": "Boltzmann equation at a constant relaxation time, on HSE06's bands with spin–orbit coupling, as our own script fitted them to its levels and r²SCAN's", "program": "The DFT code and BoltzTraP2 26.3.1", "known_error": "In our only tests with gaps over 1 eV in r²SCAN, on three oxides and TiCoSb, whose gaps reach 2.2 eV, it fell short of all 14 measured coefficients, typically by a third. Our checks add no k-points between the lines that a note describes, so a value can occasionally be off by several times what they show, above all where many bands cross near an edge, as in a supercell."}, "notes": ["Each mass is that of one parabolic band with as many electrons and the same conductivity or Seebeck coefficient.", "The values without an axis are for grains of all orientations side by side.", "While one sign of carrier conducts, the coefficient depends on how the relaxation time changes with energy, and not on its length. The second set of values has scattering in proportion to the density of states, which in doped crystals missed measurements by more, nearly always falling short, and sometimes had the wrong sign.", "Doping only moves the Fermi level in the static crystal's bands, which is crude at 10²¹ per cm³. Phonon drag and polarons are left out, and whether the crystal can be so doped or so heated isn't calculated.", "The remaining notes are on the crystal's structure and ground state.", "The gap in r²SCAN is typically 20 to 30% too narrow, by our tests."], "caution": "Some of these results are doubtful; see the notes after them.", "values": {"net_doping_per_cm3": [1e+18, 1e+19, 1e+20, 1e+21], "seebeck_coefficient_microvolt_per_K": {"300 K": [-381, -192, -60, null], "600 K": [-473, -278, -113, null], "900 K": [-530, -334, -157, null]}, "seebeck_coefficient_with_scattering_by_density_of_states_microvolt_per_K": {"300 K": [-336, -151, -37, null], "600 K": [-423, -230, -73, null], "900 K": [-474, -278, -102, null]}, "seebeck_coefficient_by_axis_microvolt_per_K": {"a": {"300 K": [-381, -193, -62, null], "600 K": [-476, -281, -118, null], "900 K": [-537, -341, -165, null]}, "b": {"300 K": [-382, -193, -61, null], "600 K": [-475, -280, -116, null], "900 K": [-536, -340, -164, null]}, "c": {"300 K": [-379, -191, -56, null], "600 K": [-467, -272, -102, null], "900 K": [-516, -319, -135, null]}}, "conductivity_over_relaxation_time_1e18_per_ohm_m_s": {"300 K": [0.066, 0.66, 6.1, null], "600 K": [0.064, 0.63, 6.0, null], "900 K": [0.061, 0.61, 5.9, null]}, "conductivity_over_relaxation_time_by_axis_1e18_per_ohm_m_s": {"a": {"300 K": [0.063, 0.63, 5.9, null], "600 K": [0.061, 0.61, 5.9, null], "900 K": [0.06, 0.6, 5.9, null]}, "b": {"300 K": [0.077, 0.77, 7.3, null], "600 K": [0.075, 0.75, 7.2, null], "900 K": [0.073, 0.73, 7.1, null]}, "c": {"300 K": [0.059, 0.58, 5.2, null], "600 K": [0.055, 0.55, 5.0, null], "900 K": [0.051, 0.5, 4.5, null]}}, "fermi_level_above_the_conduction_band_bottom_eV": {"300 K": [-0.05, 0.02, 0.18, null], "600 K": [-0.15, -0.03, 0.16, null], "900 K": [-0.28, -0.1, 0.14, null]}, "conductivity_mass_in_electron_masses": {"300 K": [0.42, 0.43, 0.46, null], "600 K": [0.44, 0.44, 0.47, null], "900 K": [0.46, 0.46, 0.48, null]}, "seebeck_mass_in_electron_masses": {"300 K": [0.42, 0.42, 0.44, null], "600 K": [0.43, 0.43, 0.45, null], "900 K": [0.44, 0.45, 0.47, null]}, "highest_power_factor_over_relaxation_time_1e10_W_per_m_K2_s": {"300 K": 2.7, "600 K": null, "900 K": 16}, "doping_at_that_power_factor_per_cm3": {"300 K": 2e+19, "600 K": null, "900 K": 5e+20}, "seebeck_coefficient_at_that_power_factor_microvolt_per_K": {"300 K": -133, "600 K": null, "900 K": -81}, "with_a_coefficient_of_at_least_100_microvolt_per_K": {"highest_power_factor_over_relaxation_time_1e10_W_per_m_K2_s": {"600 K": 7.7, "900 K": 15}, "doping_at_that_power_factor_per_cm3": {"600 K": 9e+19, "900 K": 3e+20}, "seebeck_coefficient_at_that_power_factor_microvolt_per_K": {"600 K": -121, "900 K": -100}}, "gap_of_these_bands_eV": 4.98}, "structure": {"cell": {"a": 5.503, "b": 3.222, "c": 10.611}, "sites": [["Ca", "4c", 0.095, 0.25, 0.1413], ["Mg", "4c", 0.4057, 0.25, 0.8918], ["O", "4c", 0.1436, 0.25, 0.7526], ["O", "4c", 0.223, 0.25, 0.4856]], "relaxed_in": "r²SCAN", "starting_structure": "a calculated one from the Open Quantum Materials Database"}, "ground_state": {"method": "r²SCAN", "program": "dft", "energy_above_hull_meV_per_atom": 102, "magnetic_order": "none"}, "notes_on_the_results": {"notes": ["The bands are r²SCAN's, corrected by a fit to HSE06's own levels at 42 k-points. Near the edges the fit misses a point that is left out of it by about 3 meV, on average.", "The bands have a gap of 4.98 eV, against a gap of 4.07 eV in r²SCAN with spin–orbit coupling.", "Within 0.3 eV of their bottom, the conduction bands have minima at Γ (one valley).", "The sums count the calculated bands' states within 1.2 eV of the band edges, with BoltzTraP2's limit on the Fermi function's argument (fd._FD_XMAX) set to 60. For the second set, our script finds the mean squared velocity at each energy in bins of 0.005 meV, on up to eight randomly shifted k-meshes.", "BoltzTraP2 interpolated the bands from 545 k-points that symmetry leaves distinct, and misses further points near the edges by about 1 meV. The crystal's lattice planes lie up to 10.6 Å apart, so each k-point near a band edge was put on a line of 12 across the zone, at right angles to those planes. As a check, the sums were repeated with lines of half as many, and with a Fourier series that is smoother from one line to the next, each time with other random shifts. That changes the given tables of Seebeck coefficients and conductivities by 2% or less, with a coefficient's size taken as at least 86 μV/K and at most 500. Any that it changes by over 5%, or doesn't give, is null, as is an axis's coefficient wherever its conductivity is. So is any mass or power factor that rests on one, or itself changes by over 10%, or whose best doping isn't settled.", "A null Seebeck coefficient at one doping is where the Fermi level would lie over 0.5 eV beyond the gap, which wasn't calculated.", "The highest power factor is sought among the dopings of 10¹⁷ to 10²¹ per cm³ that give the coefficient the carriers' own sign, and leave the Fermi level within 0.5 eV of the gap. At 900 K its coefficient is under 100 μV/K in size, so the carriers' own conduction of heat would leave a poor thermoelectric."]}, "run_times": {"this_property": ["r²SCAN+SOC single point with band energies, 8 runs (16 atoms, 60 k-points): from 9 s (bands at 12 k-points) to 42 s (bands at 70 k-points) on 16 vCPUs (Intel Xeon), summing to 3.4 min.", "Gaussian-process model of a hybrid's correction to the bands, 3 runs: 2 to 3 s each on 4 vCPUs (Intel Xeon), summing to 7 s.", "HSE06+SOC single point with band energies, 2 runs (16 atoms, 30 k-points, light settings): 2.0 min (bands at 18 k-points) and 2.6 min (bands at 12 k-points) on 16 vCPUs (Intel Xeon).", "r²SCAN+SOC single point with band energies, 2 runs (16 atoms, 60 k-points): 53 s (bands at 108 k-points) and 68 s (bands at 109 k-points) on 16 vCPUs (Intel Xeon).", "BoltzTraP2, band interpolation and Boltzmann transport, 3 runs (16 atoms, 12 bands): from 18 s to 29 s (both of those: 545 irreducible k-points) on 4 vCPUs (AMD EPYC), summing to 74 s.", "BoltzTraP2, band interpolation and search for valleys (16 atoms, 12 bands, 334 irreducible k-points): 3 s on 4 vCPUs (AMD EPYC).", "Together these used 2.8 vCPU-hours."]}}